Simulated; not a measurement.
{"formula": "Sc2NiIr", "space_group": "P4/mmm", "property": "plasma frequency and Fermi velocity", "method": {"name": "r²SCAN", "program": "The DFT code and BoltzTraP2 26.3.1", "known_error": "In our tests on 28 metals, its plasma frequencies missed the measured ones by 13% in the median and were mostly too high, most of all in the magnets Fe and FeSn, at 1.7 and 2.6 times the measured."}, "notes": ["BoltzTraP2 interpolated the bands from 288 irreducible k-points. The sums over the Fermi surface are at 300 K, without spin–orbit coupling. The plasma frequency is Drude's, unscreened. All electrons are taken to have one mean free path λ, which isn't calculated. Correlations that make electrons heavier are left out."], "structure": {"cell": {"a": 3.159, "c": 6.463}, "sites": [["Sc", "2g", 0, 0, 0.2456], ["Ni", "1c", 0.5, 0.5, 0], ["Ir", "1d", 0.5, 0.5, 0.5]], "relaxed_in": "r²SCAN", "starting_structure": "a calculated one from the Open Quantum Materials Database"}, "values": {"plasma_frequency_eV": 5.17, "rms_fermi_velocity_1e5_m_per_s": 5.65, "resistivity_times_mean_free_path_1e-16_ohm_m2": 11.0, "lowest_plasma_frequency_eV": 4.44, "highest_plasma_frequency_eV": 6.37, "resistivity_times_mean_free_path_along_best_axis_1e-16_ohm_m2": 7.99, "resistivity_times_mean_free_path_along_worst_axis_1e-16_ohm_m2": 13.5}, "ground_state": {"method": "r²SCAN", "program": "dft", "energy_above_hull_meV_per_atom": 30, "magnetic_order": "none"}, "notes_on_the_results": {"notes": ["The plasma frequency is 4.44 eV in the ab plane and 6.37 along c, with a root mean square of 5.17. On their own k-mesh, these sums have 0.52 states per eV and atom at the Fermi level.", "The resistivity times λ is 13.5 × 10⁻¹⁶ Ω m² in the ab plane and 7.99 along c, with a harmonic mean of 11.0.", "The remaining notes are on the crystal's structure and ground state.", "The crystal lies 30 meV per atom above another structure of this formula, one from the Materials Project in space group Fm-3m."]}, "run_times": {"this_property": ["r²SCAN single point with band energies, 3 runs (4 atoms, 648 k-points): from 7 s (bands at 320 k-points) to 12 s (bands at 288 k-points) on 4 vCPUs, summing to 29 s.", "BoltzTraP2, band interpolation and Boltzmann transport, 2 runs (4 atoms, 4 bands): 7 s (126 irreducible k-points) and 8 s (288 irreducible k-points) on 4 vCPUs (AMD EPYC).", "Together these used 2.9 vCPU-minutes."]}}